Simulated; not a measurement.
{"formula": "SrNiNpS3", "space_group": "Cmcm", "property": "relaxed structure and formation energy", "method": {"name": "r²SCAN", "program": "dft", "known_error": "On compounds of Pa to Cm in our tests, with or without rVV10, it missed over 50 measured formation enthalpies by 0.07 to 0.08 eV per atom and 147 volumes by 2.2% on average."}, "notes": ["A learned potential took the relaxation's first steps, and DFT finished it. No distortion of lower symmetry was looked for, except any that an order of spins or orbitals brings, so the crystal may be unstable against one.", "The values with spin–orbit coupling rest on a further run, with no atom moved and the spins started along c. All the others leave it out. With Pa to Cm we haven't tested the coupling's effect on the formation energy against measurement, and it can differ much between functionals and between programs.", "The hull is built from a list of measured and predicted phases of these elements, in the same method. Most of those were relaxed by a learned potential and then loosely by DFT, which in a few left the potential's cell as it was.", "In our tests the cohesive energies of 22 transition metals missed by 0.4 eV per atom on average, and a compound carries its elements' errors in proportion.", "In our tests the cohesive energies of Th to Cm missed by up to 1 eV per atom.", "A label such as S1 counts that element's sites, in the structure's order.", "Our list of phases has no other structure of this formula, so none was compared.", "A partly filled 5f shell has several states in r²SCAN, and a calculation can end in one that is up to 0.1 eV per atom above the lowest, with another gap and another ranking of the magnetic orders.", "The moments on neptunium are the spins alone, without the orbital moment, which opposes the spin and is usually as large or larger. The real moments on neptunium, and their order, may be quite different, or they may vanish.", "Neptunium has no stable isotope, so this crystal is radioactive.", "Its two gaps alone don't show whether spin–orbit coupling has inverted the bands.", "r²SCAN can choose the wrong magnetic order, or give one to a crystal that really has none."], "caution": "Some of these results are doubtful; see the notes after them.", "structure": {"cell": {"a": 3.917, "b": 12.869, "c": 10.181}, "sites": [["Sr", "4c", 0, 0.2565, 0.25], ["Ni", "4c", 0, 0.5268, 0.25], ["Np", "4a", 0, 0, 0], ["S", "4c", 0, 0.9309, 0.25], ["S", "8f", 0, 0.3632, 0.5756]], "relaxed_in": "r²SCAN", "before_relaxation": {"source": "a calculated one from the Alexandria database", "space_group": "Cmcm", "cell": {"a": 3.906, "b": 12.887, "c": 10.113}, "sites": [["Sr", "4c", 0, 0.256, 0.25], ["Ni", "4c", 0, 0.5273, 0.25], ["Np", "4a", 0, 0, 0], ["S", "4c", 0, 0.9311, 0.25], ["S", "8f", 0, 0.3642, 0.5723]]}}, "values": {"formation_energy_eV_per_atom": -1.799, "energy_above_hull_meV_per_atom": 21, "cohesive_energy_eV_per_atom": 5.08, "band_gap_eV": 0.12, "gap_is_direct": true, "least_direct_gap_eV": 0.12, "density_g_per_cm3": 6.21, "volume_Å3_per_atom": 21.38, "magnetic_order": "ferrimagnetic", "kind_of_order_is_decided_in_this_method": false, "net_moment_μB_per_formula_unit": 3.0, "formation_energy_with_spin_orbit_eV_per_atom": -1.784, "band_gap_with_spin_orbit_eV": 0.16, "dimensions_of_bonding": 3, "is_polar": false, "nearest_neighbours_Å": {"Ni–S": 2.27, "Np–S": 2.7, "Sr–S": 2.98}, "neighbours": {"Sr": "8 S (2 at 2.98, 4 at 3.06 and 2 at 3.59 Å) and 3 Ni (1 at 3.48 and 2 at 3.55 Å) [1 more S at 4.19 Å]", "Ni": "4 S (2 at 2.27 and 2 at 2.31 Å) and 4 Np at 3.23 Å [NiS₄ tetrahedron, angles 103 to 116°]", "Np": "6 S (2 at 2.70 and 4 at 2.74 Å) and 4 Ni at 3.23 Å [NpS₆ octahedron, angles 87 to 93°]", "S1": "2 Ni at 2.31 Å (116° apart), 2 Np at 2.70 Å and 2 Sr at 2.98 Å", "S2": "1 Ni at 2.27 Å, 2 Np at 2.74 Å and 3 Sr (2 at 3.06 and 1 at 3.59 Å)"}, "shortest_distances_of_other_pairs_Å": {"Sr–Sr": 3.92, "Ni–Ni": 3.92, "Np–Np": 3.92}, "lowest_mixture_of_other_formulas": [{"formula": "Np2S3", "space_group": "Pnma", "share_of_atoms": 0.417, "formation_energy_eV_per_atom": -2.181, "structure_is_from": "the Materials Project"}, {"formula": "SrS", "space_group": "Fm-3m", "share_of_atoms": 0.333, "formation_energy_eV_per_atom": -2.464, "structure_is_from": "the Materials Project"}, {"formula": "Ni3S2", "space_group": "R32", "share_of_atoms": 0.208, "formation_energy_eV_per_atom": -0.432, "structure_is_from": "the Materials Project"}, {"formula": "Ni", "share_of_atoms": 0.042}], "energy_above_that_mixture_meV_per_atom": 21}, "notes_on_the_results": {"notes": ["Through its 8 S, Sr shares faces with 2 Sr, edges with 4 Sr, 3 Ni and 6 Np, and corners with 4 Ni and 4 Np. Through its 4 S, Ni shares edges with 3 Sr and 4 Np, and corners with 4 Sr and 2 Ni (Ni–S–Ni 116°). Through its 6 S, Np shares edges with 6 Sr, 4 Ni and 2 Np, and corners with 4 Sr and 2 Np (Np–S–Np 142°).", "The formation energy is relative to fcc Sr (ferromagnetic in r²SCAN, unlike the real metal; the moments lower that metal by about 8 meV per Sr atom), ferromagnetic fcc Ni, α-Np and orthorhombic S₈.", "The magnetic order is undecided, since the lowest states are too close to rank with confidence.", "The gap depends on the order: in r²SCAN and on the same k-points, another state, with opposed spins and no net moment, has a gap that is 0.12 eV wider.", "The band gap is direct, at the zone-boundary point k = (0, 1, 0). Both edges of the gap belong to the majority spin. r²SCAN puts the filled 5f levels of neptunium too high and the empty ones too low, so the real gap may be much wider than r²SCAN's. Here k is in the reciprocal axes of the conventional cell."]}, "run_times": {"relaxation_and_ground_state": ["The learned potential PET-OMat, first guess at the structure, which DFT may not use (12 atoms): 7 s on 4 vCPUs (Intel Xeon).", "r²SCAN single point, 7 runs (12 atoms, spin-polarised): from 76 s (48 k-points) to 4.8 min (80 k-points, light settings) on 4 vCPUs (Intel Xeon), summing to 18 min.", "r²SCAN single point, 11 runs (spin-polarised): from 36 s (24 atoms, 48 k-points, light settings) to 2.3 min (24 atoms, 90 k-points) on 16 vCPUs, summing to 13 min.", "r²SCAN relaxation, 2 runs (12 atoms, spin-polarised): 82 s (96 k-points, 7 steps) and 15 min (180 k-points, 6 steps) on 16 vCPUs.", "r²SCAN relaxation, with its SCF unconverged (12 atoms, 180 k-points, spin-polarised): 2.6 min on 16 vCPUs (Intel Xeon).", "r²SCAN single point with band energies, 2 runs (12 atoms, 180 k-points, spin-polarised): 49 s (bands at 4 k-points) and 51 s (bands at 99 k-points) on 16 vCPUs (Intel Xeon).", "r²SCAN single point with band energies (12 atoms, 81 k-points, bands at 12 k-points, spin-polarised): 3.3 min on 4 vCPUs (Intel Xeon).", "r²SCAN+SOC single point with band energies, 2 runs (12 atoms, 81 k-points): 6.2 min (bands at 12 k-points) and 16 min (with a search for the band edges over many further k-points) on 16 vCPUs (Intel Xeon).", "Together these used 16 vCPU-hours."]}}